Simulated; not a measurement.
{"material": "amorphous Ti₀.₆Ta₀.₄O₁.₈₉N₀.₂₁ on GaN", "family": "amorphous insulators on GaN and silicon carbide", "design": {"channel": "GaN", "host": "Ti", "guest": "Ta", "share": 0.4, "nitrogen": 0.1}, "what": "one periodic stack of amorphous Ti₀.₆Ta₀.₄O₁.₈₉N₀.₂₁ and GaN(0001), with two interfaces", "formula": "Ga120Ta14Ti21H18N128O74", "method": "Quenched from the melt with the learned potential PET-MAD, and partly relaxed in r²SCAN with the channel's inner planes held. The barriers use this stack's line-up, HSE06 edges for the channel, and dielectric-dependent PBE0 edges for the vibrating glass. The channel is two mirrored halves, whose backs are capped with hydrogen and face each other across a gap.", "check_against_measurements": {"summary": "Barriers for holes were compared with 18 photoemission values from three groups, mostly of simple oxides on GaN. A change of insulator within one group's values was 0.63 eV off, against 1.03 eV for predicting no change, but among the metal oxides alone it was hardly better than predicting no change. Barriers for electrons failed the same check (1.6 eV off, no better than no change), and oxynitrides, the interface's own dipole and the other properties are unchecked.", "properties": {"barrier for holes": {"bar": "missed, with an error in a change of 0.63 eV, where 0.5 was allowed and predicting no change gives 1.03", "least_change_taken_as_resolved": "0.65 eV"}}, "failed": {"barrier for electrons": "an error in a change of 1.63 eV, against a bar of 0.50 and 1.60 for predicting no change"}}, "known_limit": "Against 12 measured cases on GaN and SiC, ten of this method's conduction edges were within about 0.8 eV, as often high as low. MgO's was about 3 eV too low, and that of an oxide of Al and Ti 1.5 eV too high. So a change in the barrier for electrons between insulators was no better than predicting none.", "caveats": ["By our own rule, a cell is partly crystallised if its cations' strongest Bragg peak is over half a perfect crystal's. Glassy ones have 0.15 to 0.4 of it, and some lie between.", "The hybrid's gaps of these glasses can miss those of real films by about 2 eV either way. Silica's is 9.9 eV against a measured 8.9 (Afanas'ev and Stesmans, 2000), and MgO's barriers on GaN are 2.3 eV for holes and 0.1 for electrons, against a measured 1.2 and 2.8 (Supardan and colleagues, 2019)."], "against_photoemission": "This very pair wasn't compared. In the check's TiO₂ on GaN, the insulator's conduction edge over the channel's valence edge is 0.53 eV above one group's measured value, and the barrier for holes is 0.34 eV above one group's measured value. Nitrogen moves the valence edge, and this design may miss by another amount.", "quench_ps": 13.8, "partly_crystallised": false, "strongest_bragg_peak_of_the_cations": 0.313, "barriers_ev": {"electrons": 0.626, "holes": 0.577}, "r2scan_gap_at_one_k_point_ev": 2.285, "largest_force_left_ev_angstrom": 0.035, "structure_from_learned_potential": {"lattice_angstrom": [[9.567, 5.524, 0.0], [-9.567, 5.524, 0.0], [0.0, 0.0, 46.224]], "sites_fractional": [["Ga", 0.9961, 0.5016, 0.607], ["Ga", 0.1624, 0.8327, 0.6077], ["Ga", 0.9972, 0.0028, 0.6099], ["Ga", 0.1632, 0.3337, 0.6081], ["Ga", 0.329, 0.6636, 0.6072], ["Ga", 0.3322, 0.1651, 0.607], ["Ga", 0.4986, 0.4993, 0.6055], ["Ga", 0.6629, 0.8304, 0.6068], ["Ga", 0.4977, 0.9968, 0.606], ["Ga", 0.6653, 0.333, 0.6076], ["Ga", 0.8331, 0.6667, 0.6046], ["Ga", 0.8255, 0.1635, 0.6081], ["N", 0.1631, 0.667, 0.5931], ["N", 0.3305, 0.997, 0.5929], ["N", 0.1655, 0.167, 0.5944], ["N", 0.3303, 0.4974, 0.5931], ["N", 0.4957, 0.8294, 0.593], ["N", 0.4986, 0.331, 0.5934], ["N", 0.6664, 0.6672, 0.5919], ["N", 0.8303, 0.9997, 0.5938], ["N", 0.6625, 0.1648, 0.5933], ["N", 0.8303, 0.4985, 0.5925], ["N", 0.999, 0.8385, 0.5936], ["N", 0.9926, 0.3318, 0.5938], ["Ga", 0.1662, 0.6669, 0.551], ["Ga", 0.3328, 0.9993, 0.5509], ["Ga", 0.1662, 0.1665, 0.5517], ["Ga", 0.3326, 0.4994, 0.5509], ["Ga", 0.4994, 0.8325, 0.5508], ["Ga", 0.5001, 0.3327, 0.551], ["Ga", 0.6667, 0.6671, 0.5503], ["Ga", 0.8335, 0.0002, 0.5515], ["Ga", 0.6667, 0.1666, 0.551], ["Ga", 0.8331, 0.4994, 0.5505], ["Ga", 0.0005, 0.8352, 0.5512], ["Ga", 0.9988, 0.333, 0.5514], ["N", 0.0, 0.5, 0.537], ["N", 0.1667, 0.8333, 0.537], ["N", 0.0, 0.0, 0.537], ["N", 0.1667, 0.3333, 0.537], ["N", 0.3333, 0.6667, 0.537], ["N", 0.3333, 0.1667, 0.537], ["N", 0.5, 0.5, 0.537], ["N", 0.6667, 0.8333, 0.537], ["N", 0.5, 0.0, 0.537], ["N", 0.6667, 0.3333, 0.537], ["N", 0.8333, 0.6667, 0.537], ["N", 0.8333, 0.1667, 0.537], ["Ga", 0.0, 0.5, 0.4946], ["Ga", 0.1667, 0.8333, 0.4946], ["Ga", 0.0, 0.0, 0.4946], ["Ga", 0.1667, 0.3333, 0.4946], ["Ga", 0.3333, 0.6667, 0.4946], ["Ga", 0.3333, 0.1667, 0.4946], ["Ga", 0.5, 0.5, 0.4946], ["Ga", 0.6667, 0.8333, 0.4946], ["Ga", 0.5, 0.0, 0.4946], ["Ga", 0.6667, 0.3333, 0.4946], ["Ga", 0.8333, 0.6667, 0.4946], ["Ga", 0.8333, 0.1667, 0.4946], ["N", 0.1667, 0.6667, 0.4808], ["N", 0.3333, 1.0, 0.4808], ["N", 0.1667, 0.1667, 0.4808], ["N", 0.3333, 0.5, 0.4808], ["N", 0.5, 0.8333, 0.4808], ["N", 0.5, 0.3333, 0.4808], ["N", 0.6667, 0.6667, 0.4808], ["N", 0.8333, 1.0, 0.4808], ["N", 0.6667, 0.1667, 0.4808], ["N", 0.8333, 0.5, 0.4808], ["N", 0.0, 0.8333, 0.4808], ["N", 1.0, 0.3333, 0.4808], ["Ga", 0.1667, 0.6667, 0.4384], ["Ga", 0.3333, 1.0, 0.4384], ["Ga", 0.1667, 0.1667, 0.4384], ["Ga", 0.3333, 0.5, 0.4384], ["Ga", 0.5, 0.8333, 0.4384], ["Ga", 0.5, 0.3333, 0.4384], ["Ga", 0.6667, 0.6667, 0.4384], ["Ga", 0.8333, 1.0, 0.4384], ["Ga", 0.6667, 0.1667, 0.4384], ["Ga", 0.8333, 0.5, 0.4384], ["Ga", 0.0, 0.8333, 0.4384], ["Ga", 1.0, 0.3333, 0.4384], ["N", 0.0, 0.5, 0.4246], ["N", 0.1667, 0.8333, 0.4246], ["N", 0.0, 0.0, 0.4246], ["N", 0.1667, 0.3333, 0.4246], ["N", 0.3333, 0.6667, 0.4246], ["N", 0.3333, 0.1667, 0.4246], ["N", 0.5, 0.5, 0.4246], ["N", 0.6667, 0.8333, 0.4246], ["N", 0.5, 0.0, 0.4246], ["N", 0.6667, 0.3333, 0.4246], ["N", 0.8333, 0.6667, 0.4246], ["N", 0.8333, 0.1667, 0.4246], ["Ga", 0.0, 0.5, 0.3822], ["Ga", 0.1667, 0.8333, 0.3822], ["Ga", 0.0, 0.0, 0.3822], ["Ga", 0.1667, 0.3333, 0.3822], ["Ga", 0.3333, 0.6667, 0.3822], ["Ga", 0.3333, 0.1667, 0.3822], ["Ga", 0.5, 0.5, 0.3822], ["Ga", 0.6667, 0.8333, 0.3822], ["Ga", 0.5, 0.0, 0.3822], ["Ga", 0.6667, 0.3333, 0.3822], ["Ga", 0.8333, 0.6667, 0.3822], ["Ga", 0.8333, 0.1667, 0.3822], ["N", 0.1667, 0.6667, 0.3684], ["N", 0.3333, 1.0, 0.3684], ["N", 0.1667, 0.1667, 0.3684], ["N", 0.3333, 0.5, 0.3684], ["N", 0.5, 0.8333, 0.3684], ["N", 0.5, 0.3333, 0.3684], ["N", 0.6667, 0.6667, 0.3684], ["N", 0.8333, 1.0, 0.3684], ["N", 0.6667, 0.1667, 0.3684], ["N", 0.8333, 0.5, 0.3684], ["N", 0.0, 0.8333, 0.3684], ["N", 1.0, 0.3333, 0.3684], ["H", 0.3333, 1.0, 0.3463], ["H", 0.1667, 0.1667, 0.3463], ["H", 0.3333, 0.5, 0.3463], ["H", 0.5, 0.8333, 0.3463], ["H", 0.6667, 0.6667, 0.3463], ["H", 0.6667, 0.1667, 0.3463], ["H", 0.8333, 0.5, 0.3463], ["H", 0.0, 0.8333, 0.3463], ["H", 1.0, 0.3333, 0.3463], ["Ga", 0.9991, 0.5013, 0.0013], ["Ga", 0.1644, 0.8333, 0.0007], ["Ga", 0.999, 0.003, 0.0009], ["Ga", 0.1651, 0.3345, 0.0005], ["Ga", 0.3307, 0.6659, 0.0003], ["Ga", 0.327, 0.1652, 0.9991], ["Ga", 0.4969, 0.5005, 0.9998], ["Ga", 0.6673, 0.8303, 0.0005], ["Ga", 0.4978, 0.002, 0.0005], ["Ga", 0.6669, 0.3336, 0.9996], ["Ga", 0.8301, 0.6638, 0.0001], ["Ga", 0.8329, 0.1676, 0.0028], ["N", 0.166, 0.668, 0.0149], ["N", 0.3299, 0.0012, 0.0139], ["N", 0.1671, 0.1691, 0.0147], ["N", 0.3322, 0.501, 0.0143], ["N", 0.5001, 0.8348, 0.0125], ["N", 0.497, 0.3315, 0.0124], ["N", 0.6644, 0.6629, 0.0148], ["N", 0.8309, 0.9987, 0.0143], ["N", 0.6647, 0.1673, 0.0144], ["N", 0.8305, 0.4982, 0.0143], ["N", 0.9962, 0.8328, 0.0131], ["N", 0.0006, 0.3356, 0.0155], ["Ga", 0.1668, 0.6667, 0.0565], ["Ga", 0.3327, 0.0005, 0.0561], ["Ga", 0.1675, 0.1675, 0.0564], ["Ga", 0.3333, 0.5001, 0.0562], ["Ga", 0.5001, 0.8334, 0.0557], ["Ga", 0.4996, 0.3331, 0.0554], ["Ga", 0.6664, 0.6657, 0.0564], ["Ga", 0.8331, 0.9995, 0.0565], ["Ga", 0.6663, 0.1672, 0.0564], ["Ga", 0.8329, 0.4996, 0.0563], ["Ga", 0.9994, 0.833, 0.0559], ["Ga", 0.0009, 0.3342, 0.0568], ["N", 0.0, 0.5, 0.07], ["N", 0.1667, 0.8333, 0.07], ["N", 0.0, 0.0, 0.07], ["N", 0.1667, 0.3333, 0.07], ["N", 0.3333, 0.6667, 0.07], ["N", 0.3333, 0.1667, 0.07], ["N", 0.5, 0.5, 0.07], ["N", 0.6667, 0.8333, 0.07], ["N", 0.5, 0.0, 0.07], ["N", 0.6667, 0.3333, 0.07], ["N", 0.8333, 0.6667, 0.07], ["N", 0.8333, 0.1667, 0.07], ["Ga", 0.0, 0.5, 0.1124], ["Ga", 0.1667, 0.8333, 0.1124], ["Ga", 0.0, 0.0, 0.1124], ["Ga", 0.1667, 0.3333, 0.1124], ["Ga", 0.3333, 0.6667, 0.1124], ["Ga", 0.3333, 0.1667, 0.1124], ["Ga", 0.5, 0.5, 0.1124], ["Ga", 0.6667, 0.8333, 0.1124], ["Ga", 0.5, 0.0, 0.1124], ["Ga", 0.6667, 0.3333, 0.1124], ["Ga", 0.8333, 0.6667, 0.1124], ["Ga", 0.8333, 0.1667, 0.1124], ["N", 0.1667, 0.6667, 0.1262], ["N", 0.3333, 1.0, 0.1262], ["N", 0.1667, 0.1667, 0.1262], ["N", 0.3333, 0.5, 0.1262], ["N", 0.5, 0.8333, 0.1262], ["N", 0.5, 0.3333, 0.1262], ["N", 0.6667, 0.6667, 0.1262], ["N", 0.8333, 1.0, 0.1262], ["N", 0.6667, 0.1667, 0.1262], ["N", 0.8333, 0.5, 0.1262], ["N", 0.0, 0.8333, 0.1262], ["N", 1.0, 0.3333, 0.1262], ["Ga", 0.1667, 0.6667, 0.1686], ["Ga", 0.3333, 1.0, 0.1686], ["Ga", 0.1667, 0.1667, 0.1686], ["Ga", 0.3333, 0.5, 0.1686], ["Ga", 0.5, 0.8333, 0.1686], ["Ga", 0.5, 0.3333, 0.1686], ["Ga", 0.6667, 0.6667, 0.1686], ["Ga", 0.8333, 1.0, 0.1686], ["Ga", 0.6667, 0.1667, 0.1686], ["Ga", 0.8333, 0.5, 0.1686], ["Ga", 0.0, 0.8333, 0.1686], ["Ga", 1.0, 0.3333, 0.1686], ["N", 0.0, 0.5, 0.1824], ["N", 0.1667, 0.8333, 0.1824], ["N", 0.0, 0.0, 0.1824], ["N", 0.1667, 0.3333, 0.1824], ["N", 0.3333, 0.6667, 0.1824], ["N", 0.3333, 0.1667, 0.1824], ["N", 0.5, 0.5, 0.1824], ["N", 0.6667, 0.8333, 0.1824], ["N", 0.5, 0.0, 0.1824], ["N", 0.6667, 0.3333, 0.1824], ["N", 0.8333, 0.6667, 0.1824], ["N", 0.8333, 0.1667, 0.1824], ["Ga", 0.0, 0.5, 0.2247], ["Ga", 0.1667, 0.8333, 0.2247], ["Ga", 0.0, 0.0, 0.2247], ["Ga", 0.1667, 0.3333, 0.2247], ["Ga", 0.3333, 0.6667, 0.2247], ["Ga", 0.3333, 0.1667, 0.2247], ["Ga", 0.5, 0.5, 0.2247], ["Ga", 0.6667, 0.8333, 0.2247], ["Ga", 0.5, 0.0, 0.2247], ["Ga", 0.6667, 0.3333, 0.2247], ["Ga", 0.8333, 0.6667, 0.2247], ["Ga", 0.8333, 0.1667, 0.2247], ["N", 0.1667, 0.6667, 0.2386], ["N", 0.3333, 1.0, 0.2386], ["N", 0.1667, 0.1667, 0.2386], ["N", 0.3333, 0.5, 0.2386], ["N", 0.5, 0.8333, 0.2386], ["N", 0.5, 0.3333, 0.2386], ["N", 0.6667, 0.6667, 0.2386], ["N", 0.8333, 1.0, 0.2386], ["N", 0.6667, 0.1667, 0.2386], ["N", 0.8333, 0.5, 0.2386], ["N", 0.0, 0.8333, 0.2386], ["N", 1.0, 0.3333, 0.2386], ["H", 0.3333, 1.0, 0.2607], ["H", 0.1667, 0.1667, 0.2607], ["H", 0.3333, 0.5, 0.2607], ["H", 0.5, 0.8333, 0.2607], ["H", 0.6667, 0.6667, 0.2607], ["H", 0.6667, 0.1667, 0.2607], ["H", 0.8333, 0.5, 0.2607], ["H", 0.0, 0.8333, 0.2607], ["H", 1.0, 0.3333, 0.2607], ["O", 0.746, 0.8491, 0.792], ["Ti", 0.7931, 0.339, 0.6769], ["Ti", 0.0098, 0.3216, 0.7302], ["O", 0.7532, 0.3944, 0.8004], ["Ti", 0.3396, 0.9924, 0.6624], ["O", 0.6746, 0.4427, 0.7449], ["O", 0.4604, 0.2422, 0.8084], ["O", 0.2191, 0.9555, 0.8205], ["O", 0.1662, 0.3371, 0.7503], ["O", 0.9445, 0.803, 0.8065], ["O", 0.9895, 0.0377, 0.6494], ["Ti", 0.9815, 0.182, 0.6663], ["O", 0.3247, 0.1668, 0.9563], ["O", 0.854, 0.3493, 0.9143], ["Ti", 0.9436, 0.9668, 0.7078], ["Ta", 0.6132, 0.1526, 0.8699], ["Ta", 0.9254, 0.2102, 0.8747], ["O", 0.9665, 0.3482, 0.6907], ["O", 0.2552, 0.5078, 0.7031], ["Ti", 0.9324, 0.9065, 0.8786], ["O", 0.2633, 0.0467, 0.763], ["O", 0.6889, 0.7996, 0.9623], ["O", 0.8005, 0.1428, 0.65], ["O", 0.959, 0.574, 0.8505], ["N", 0.4955, 0.7263, 0.8056], ["Ta", 0.5853, 0.3896, 0.7821], ["O", 0.8384, 0.6654, 0.6451], ["O", 0.1726, 0.8203, 0.9612], ["O", 0.7337, 0.094, 0.8881], ["O", 0.9032, 0.7786, 0.6947], ["O", 0.5115, 0.1451, 0.9038], ["O", 0.0266, 0.1668, 0.705], ["O", 0.3546, 0.2925, 0.7165], ["Ti", 0.8104, 0.4054, 0.836], ["O", 0.3026, 0.3345, 0.9146], ["N", 0.9319, 0.699, 0.7499], ["O", 0.7701, 0.7983, 0.9058], ["O", 0.5335, 0.5942, 0.8544], ["O", 0.9497, 0.9687, 0.7466], ["O", 0.3947, 0.0402, 0.7016], ["Ti", 0.6617, 0.6627, 0.9388], ["O", 0.3091, 0.6549, 0.9602], ["Ti", 0.6409, 0.9429, 0.6702], ["Ta", 0.8249, 0.4986, 0.9309], ["Ta", 0.578, 0.7838, 0.7665], ["N", 0.9949, 0.5074, 0.9601], ["O", 0.0608, 0.4032, 0.8663], ["O", 0.8355, 0.5104, 0.6952], ["Ti", 0.6602, 0.1367, 0.7404], ["O", 0.9679, 0.0832, 0.8607], ["N", 0.242, 0.7083, 0.8459], ["O", 0.6905, 0.5214, 0.9132], ["Ti", 0.3231, 0.4819, 0.9339], ["O", 0.0065, 0.2097, 0.9127], ["O", 0.6518, 0.5597, 0.8032], ["Ta", 0.5994, 0.7381, 0.8803], ["N", 0.6505, 0.8146, 0.648], ["N", 0.1545, 0.8384, 0.6496], ["O", 0.2566, 0.7716, 0.7445], ["O", 0.8049, 0.6281, 0.9603], ["Ti", 0.644, 0.7022, 0.8214], ["O", 0.2492, 0.7526, 0.9027], ["Ta", 0.9898, 0.3387, 0.9416], ["Ti", 0.495, 0.1745, 0.9419], ["N", 0.1252, 0.3377, 0.6478], ["O", 0.519, 0.837, 0.8656], ["O", 0.4204, 0.9158, 0.7951], ["O", 0.6919, 0.3307, 0.6469], ["O", 0.2911, 0.6299, 0.646], ["O", 0.7002, 0.7163, 0.7481], ["O", 0.6238, 0.5972, 0.6985], ["Ti", 0.1502, 0.4997, 0.6664], ["O", 0.4882, 0.0343, 0.8431], ["O", 0.0343, 0.0431, 0.9626], ["O", 0.6596, 0.3387, 0.8603], ["O", 0.491, 0.9827, 0.647], ["O", 0.6039, 0.9502, 0.751], ["O", 0.0381, 0.4878, 0.7446], ["Ti", 0.6722, 0.6582, 0.6616], ["O", 0.474, 0.8344, 0.6948], ["O", 0.0851, 0.6694, 0.7969], ["O", 0.1501, 0.671, 0.6923], ["O", 0.9944, 0.5239, 0.6482], ["Ta", 0.1716, 0.6804, 0.9387], ["O", 0.7603, 0.8232, 0.8523], ["Ti", 0.0734, 0.6556, 0.7587], ["O", 0.1661, 0.5029, 0.9164], ["Ta", 0.1186, 0.5979, 0.8749], ["O", 0.5446, 0.1789, 0.7621], ["O", 0.6799, 0.1988, 0.7028], ["O", 0.3458, 0.1384, 0.6466], ["Ta", 0.3138, 0.7024, 0.7133], ["O", 0.856, 0.198, 0.964], ["Ta", 0.2994, 0.1068, 0.7237], ["Ti", 0.0059, 0.6959, 0.6685], ["O", 0.0127, 0.8235, 0.8634], ["O", 0.657, 0.33, 0.9581], ["O", 0.9946, 0.6239, 0.9106], ["Ta", 0.1506, 0.1598, 0.9337], ["O", 0.0801, 0.0202, 0.9057], ["O", 0.5325, 0.516, 0.6444], ["O", 0.8072, 0.2389, 0.8444], ["O", 0.4199, 0.643, 0.7434], ["Ta", 0.3704, 0.0528, 0.7961], ["Ti", 0.4194, 0.8235, 0.8306], ["Ti", 0.8776, 0.8162, 0.77], ["O", 0.4885, 0.5174, 0.9598], ["Ta", 0.7742, 0.6044, 0.7217], ["O", 0.8433, 0.2181, 0.7492], ["Ti", 0.3371, 0.4309, 0.7367], ["Ti", 0.0659, 0.776, 0.8262], ["N", 0.1644, 0.3398, 0.9593], ["O", 0.1381, 0.0072, 0.7046], ["O", 0.4933, 0.0399, 0.9616], ["O", 0.4977, 0.6409, 0.9148], ["O", 0.7757, 0.9625, 0.6962], ["O", 0.437, 0.416, 0.7668]]}, "structure_after_r2scan": {"lattice_angstrom": [[9.567, 5.524, 0.0], [-9.567, 5.524, 0.0], [0.0, 0.0, 46.224]], "sites_fractional": [["Ga", 0.9972, 0.5011, 0.6071], ["Ga", 0.1633, 0.8321, 0.6072], ["Ga", 0.9983, 0.0024, 0.6091], ["Ga", 0.1642, 0.3332, 0.6078], ["Ga", 0.3296, 0.6631, 0.6066], ["Ga", 0.3335, 0.1643, 0.6067], ["Ga", 0.4993, 0.4981, 0.6052], ["Ga", 0.6634, 0.8301, 0.6065], ["Ga", 0.4985, 0.9962, 0.6058], ["Ga", 0.6671, 0.3322, 0.6078], ["Ga", 0.834, 0.6664, 0.6048], ["Ga", 0.8263, 0.1625, 0.6081], ["N", 0.1636, 0.6661, 0.5928], ["N", 0.3316, 0.9964, 0.5926], ["N", 0.167, 0.1667, 0.5941], ["N", 0.3316, 0.497, 0.5929], ["N", 0.4964, 0.8289, 0.5927], ["N", 0.5005, 0.3304, 0.5934], ["N", 0.6671, 0.6665, 0.5919], ["N", 0.8311, 0.9994, 0.5936], ["N", 0.6637, 0.1643, 0.5932], ["N", 0.8313, 0.4983, 0.5926], ["N", 0.9996, 0.8377, 0.5934], ["N", 0.9932, 0.3312, 0.5937], ["Ga", 0.1662, 0.6668, 0.5509], ["Ga", 0.3329, 0.9992, 0.5507], ["Ga", 0.1665, 0.1667, 0.5515], ["Ga", 0.3327, 0.4994, 0.5508], ["Ga", 0.4994, 0.8325, 0.5507], ["Ga", 0.5004, 0.3326, 0.551], ["Ga", 0.667, 0.6671, 0.5503], ["Ga", 0.8335, 0.0003, 0.5513], ["Ga", 0.6669, 0.1666, 0.551], ["Ga", 0.8332, 0.4994, 0.5507], ["Ga", 0.0005, 0.8349, 0.5511], ["Ga", 0.9987, 0.333, 0.5514], ["N", 0.0, 0.5, 0.537], ["N", 0.1667, 0.8333, 0.537], ["N", 0.0, 0.0, 0.537], ["N", 0.1667, 0.3333, 0.537], ["N", 0.3333, 0.6667, 0.537], ["N", 0.3333, 0.1667, 0.537], ["N", 0.5, 0.5, 0.537], ["N", 0.6667, 0.8333, 0.537], ["N", 0.5, 0.0, 0.537], ["N", 0.6667, 0.3333, 0.537], ["N", 0.8333, 0.6667, 0.537], ["N", 0.8333, 0.1667, 0.537], ["Ga", 0.0, 0.5, 0.4946], ["Ga", 0.1667, 0.8333, 0.4946], ["Ga", 0.0, 0.0, 0.4946], ["Ga", 0.1667, 0.3333, 0.4946], ["Ga", 0.3333, 0.6667, 0.4946], ["Ga", 0.3333, 0.1667, 0.4946], ["Ga", 0.5, 0.5, 0.4946], ["Ga", 0.6667, 0.8333, 0.4946], ["Ga", 0.5, 0.0, 0.4946], ["Ga", 0.6667, 0.3333, 0.4946], ["Ga", 0.8333, 0.6667, 0.4946], ["Ga", 0.8333, 0.1667, 0.4946], ["N", 0.1667, 0.6667, 0.4808], ["N", 0.3333, 1.0, 0.4808], ["N", 0.1667, 0.1667, 0.4808], ["N", 0.3333, 0.5, 0.4808], ["N", 0.5, 0.8333, 0.4808], ["N", 0.5, 0.3333, 0.4808], ["N", 0.6667, 0.6667, 0.4808], ["N", 0.8333, 1.0, 0.4808], ["N", 0.6667, 0.1667, 0.4808], ["N", 0.8333, 0.5, 0.4808], ["N", 0.0, 0.8333, 0.4808], ["N", 1.0, 0.3333, 0.4808], ["Ga", 0.1667, 0.6667, 0.4384], ["Ga", 0.3333, 1.0, 0.4384], ["Ga", 0.1667, 0.1667, 0.4384], ["Ga", 0.3333, 0.5, 0.4384], ["Ga", 0.5, 0.8333, 0.4384], ["Ga", 0.5, 0.3333, 0.4384], ["Ga", 0.6667, 0.6667, 0.4384], ["Ga", 0.8333, 1.0, 0.4384], ["Ga", 0.6667, 0.1667, 0.4384], ["Ga", 0.8333, 0.5, 0.4384], ["Ga", 0.0, 0.8333, 0.4384], ["Ga", 1.0, 0.3333, 0.4384], ["N", 0.0, 0.5, 0.4246], ["N", 0.1667, 0.8333, 0.4246], ["N", 0.0, 0.0, 0.4246], ["N", 0.1667, 0.3333, 0.4246], ["N", 0.3333, 0.6667, 0.4246], ["N", 0.3333, 0.1667, 0.4246], ["N", 0.5, 0.5, 0.4246], ["N", 0.6667, 0.8333, 0.4246], ["N", 0.5, 0.0, 0.4246], ["N", 0.6667, 0.3333, 0.4246], ["N", 0.8333, 0.6667, 0.4246], ["N", 0.8333, 0.1667, 0.4246], ["Ga", 0.0, 0.5, 0.3822], ["Ga", 0.1667, 0.8333, 0.3822], ["Ga", 0.0, 0.0, 0.3822], ["Ga", 0.1667, 0.3333, 0.3822], ["Ga", 0.3333, 0.6667, 0.3822], ["Ga", 0.3333, 0.1667, 0.3822], ["Ga", 0.5, 0.5, 0.3822], ["Ga", 0.6667, 0.8333, 0.3822], ["Ga", 0.5, 0.0, 0.3822], ["Ga", 0.6667, 0.3333, 0.3822], ["Ga", 0.8333, 0.6667, 0.3822], ["Ga", 0.8333, 0.1667, 0.3822], ["N", 0.1667, 0.6667, 0.3684], ["N", 0.3333, 1.0, 0.3684], ["N", 0.1667, 0.1667, 0.3684], ["N", 0.3333, 0.5, 0.3684], ["N", 0.5, 0.8333, 0.3684], ["N", 0.5, 0.3333, 0.3684], ["N", 0.6667, 0.6667, 0.3684], ["N", 0.8333, 1.0, 0.3684], ["N", 0.6667, 0.1667, 0.3684], ["N", 0.8333, 0.5, 0.3684], ["N", 0.0, 0.8333, 0.3684], ["N", 1.0, 0.3333, 0.3684], ["H", 0.3333, 1.0, 0.3463], ["H", 0.1667, 0.1667, 0.3463], ["H", 0.3333, 0.5, 0.3463], ["H", 0.5, 0.8333, 0.3463], ["H", 0.6667, 0.6667, 0.3463], ["H", 0.6667, 0.1667, 0.3463], ["H", 0.8333, 0.5, 0.3463], ["H", 0.0, 0.8333, 0.3463], ["H", 1.0, 0.3333, 0.3463], ["Ga", 0.0026, 0.5027, 0.0008], ["Ga", 0.168, 0.8348, 0.0006], ["Ga", 0.0027, 0.0046, 0.0002], ["Ga", 0.1685, 0.3356, 0.0], ["Ga", 0.3342, 0.6672, 0.0003], ["Ga", 0.3311, 0.1666, 0.9989], ["Ga", 0.5004, 0.5022, 0.9998], ["Ga", 0.6708, 0.8322, 0.0001], ["Ga", 0.5012, 0.0034, 0.0002], ["Ga", 0.6701, 0.3352, 0.9995], ["Ga", 0.8334, 0.6652, 0.0001], ["Ga", 0.8361, 0.1692, 0.0022], ["N", 0.1693, 0.6693, 0.0148], ["N", 0.3336, 0.0028, 0.0137], ["N", 0.1706, 0.1702, 0.0144], ["N", 0.3353, 0.5021, 0.0142], ["N", 0.5034, 0.8362, 0.0125], ["N", 0.5005, 0.3331, 0.0123], ["N", 0.6678, 0.6647, 0.0146], ["N", 0.8347, 0.0007, 0.014], ["N", 0.6681, 0.169, 0.0141], ["N", 0.8338, 0.4996, 0.0141], ["N", 0.9996, 0.8343, 0.013], ["N", 0.0036, 0.3367, 0.0152], ["Ga", 0.167, 0.6668, 0.0564], ["Ga", 0.3332, 0.0008, 0.056], ["Ga", 0.1678, 0.1677, 0.0562], ["Ga", 0.3334, 0.5, 0.0561], ["Ga", 0.5005, 0.8337, 0.0556], ["Ga", 0.4998, 0.3332, 0.0554], ["Ga", 0.6667, 0.666, 0.0563], ["Ga", 0.8336, 0.9999, 0.0562], ["Ga", 0.6668, 0.1674, 0.0563], ["Ga", 0.8333, 0.4997, 0.0562], ["Ga", 0.9997, 0.8333, 0.0558], ["Ga", 0.0012, 0.3344, 0.0566], ["N", 0.0, 0.5, 0.07], ["N", 0.1667, 0.8333, 0.07], ["N", 0.0, 0.0, 0.07], ["N", 0.1667, 0.3333, 0.07], ["N", 0.3333, 0.6667, 0.07], ["N", 0.3333, 0.1667, 0.07], ["N", 0.5, 0.5, 0.07], ["N", 0.6667, 0.8333, 0.07], ["N", 0.5, 0.0, 0.07], ["N", 0.6667, 0.3333, 0.07], ["N", 0.8333, 0.6667, 0.07], ["N", 0.8333, 0.1667, 0.07], ["Ga", 0.0, 0.5, 0.1124], ["Ga", 0.1667, 0.8333, 0.1124], ["Ga", 0.0, 0.0, 0.1124], ["Ga", 0.1667, 0.3333, 0.1124], ["Ga", 0.3333, 0.6667, 0.1124], ["Ga", 0.3333, 0.1667, 0.1124], ["Ga", 0.5, 0.5, 0.1124], ["Ga", 0.6667, 0.8333, 0.1124], ["Ga", 0.5, 0.0, 0.1124], ["Ga", 0.6667, 0.3333, 0.1124], ["Ga", 0.8333, 0.6667, 0.1124], ["Ga", 0.8333, 0.1667, 0.1124], ["N", 0.1667, 0.6667, 0.1262], ["N", 0.3333, 1.0, 0.1262], ["N", 0.1667, 0.1667, 0.1262], ["N", 0.3333, 0.5, 0.1262], ["N", 0.5, 0.8333, 0.1262], ["N", 0.5, 0.3333, 0.1262], ["N", 0.6667, 0.6667, 0.1262], ["N", 0.8333, 1.0, 0.1262], ["N", 0.6667, 0.1667, 0.1262], ["N", 0.8333, 0.5, 0.1262], ["N", 0.0, 0.8333, 0.1262], ["N", 1.0, 0.3333, 0.1262], ["Ga", 0.1667, 0.6667, 0.1686], ["Ga", 0.3333, 1.0, 0.1686], ["Ga", 0.1667, 0.1667, 0.1686], ["Ga", 0.3333, 0.5, 0.1686], ["Ga", 0.5, 0.8333, 0.1686], ["Ga", 0.5, 0.3333, 0.1686], ["Ga", 0.6667, 0.6667, 0.1686], ["Ga", 0.8333, 1.0, 0.1686], ["Ga", 0.6667, 0.1667, 0.1686], ["Ga", 0.8333, 0.5, 0.1686], ["Ga", 0.0, 0.8333, 0.1686], ["Ga", 1.0, 0.3333, 0.1686], ["N", 0.0, 0.5, 0.1824], ["N", 0.1667, 0.8333, 0.1824], ["N", 0.0, 0.0, 0.1824], ["N", 0.1667, 0.3333, 0.1824], ["N", 0.3333, 0.6667, 0.1824], ["N", 0.3333, 0.1667, 0.1824], ["N", 0.5, 0.5, 0.1824], ["N", 0.6667, 0.8333, 0.1824], ["N", 0.5, 0.0, 0.1824], ["N", 0.6667, 0.3333, 0.1824], ["N", 0.8333, 0.6667, 0.1824], ["N", 0.8333, 0.1667, 0.1824], ["Ga", 0.0, 0.5, 0.2247], ["Ga", 0.1667, 0.8333, 0.2247], ["Ga", 0.0, 0.0, 0.2247], ["Ga", 0.1667, 0.3333, 0.2247], ["Ga", 0.3333, 0.6667, 0.2247], ["Ga", 0.3333, 0.1667, 0.2247], ["Ga", 0.5, 0.5, 0.2247], ["Ga", 0.6667, 0.8333, 0.2247], ["Ga", 0.5, 0.0, 0.2247], ["Ga", 0.6667, 0.3333, 0.2247], ["Ga", 0.8333, 0.6667, 0.2247], ["Ga", 0.8333, 0.1667, 0.2247], ["N", 0.1667, 0.6667, 0.2386], ["N", 0.3333, 1.0, 0.2386], ["N", 0.1667, 0.1667, 0.2386], ["N", 0.3333, 0.5, 0.2386], ["N", 0.5, 0.8333, 0.2386], ["N", 0.5, 0.3333, 0.2386], ["N", 0.6667, 0.6667, 0.2386], ["N", 0.8333, 1.0, 0.2386], ["N", 0.6667, 0.1667, 0.2386], ["N", 0.8333, 0.5, 0.2386], ["N", 0.0, 0.8333, 0.2386], ["N", 1.0, 0.3333, 0.2386], ["H", 0.3333, 1.0, 0.2607], ["H", 0.1667, 0.1667, 0.2607], ["H", 0.3333, 0.5, 0.2607], ["H", 0.5, 0.8333, 0.2607], ["H", 0.6667, 0.6667, 0.2607], ["H", 0.6667, 0.1667, 0.2607], ["H", 0.8333, 0.5, 0.2607], ["H", 0.0, 0.8333, 0.2607], ["H", 1.0, 0.3333, 0.2607], ["O", 0.7574, 0.8517, 0.7916], ["Ti", 0.798, 0.3377, 0.6775], ["Ti", 0.0214, 0.3217, 0.7296], ["O", 0.7696, 0.4036, 0.8004], ["Ti", 0.344, 0.9917, 0.6623], ["O", 0.6829, 0.4407, 0.7447], ["O", 0.4711, 0.2433, 0.8082], ["O", 0.2289, 0.955, 0.8184], ["O", 0.1769, 0.3359, 0.7495], ["O", 0.9512, 0.7969, 0.8067], ["O", 0.9939, 0.0391, 0.6484], ["Ti", 0.985, 0.1804, 0.6661], ["O", 0.3328, 0.1694, 0.9562], ["O", 0.8614, 0.3536, 0.9135], ["Ti", 0.9515, 0.9641, 0.7076], ["Ta", 0.6312, 0.1592, 0.8703], ["Ta", 0.9416, 0.214, 0.8734], ["O", 0.9727, 0.3489, 0.6902], ["O", 0.2607, 0.5093, 0.7024], ["Ti", 0.9456, 0.9114, 0.8786], ["O", 0.2787, 0.0512, 0.761], ["O", 0.694, 0.8043, 0.9619], ["O", 0.8027, 0.1378, 0.6499], ["O", 0.9736, 0.5821, 0.8509], ["N", 0.5085, 0.7303, 0.8057], ["Ta", 0.5979, 0.3902, 0.7824], ["O", 0.8397, 0.6671, 0.6451], ["O", 0.1793, 0.8224, 0.9612], ["O", 0.7514, 0.0979, 0.8873], ["O", 0.9188, 0.7777, 0.6954], ["O", 0.5287, 0.1539, 0.9042], ["O", 0.0291, 0.1655, 0.7047], ["O", 0.3648, 0.2997, 0.7144], ["Ti", 0.8279, 0.4111, 0.836], ["O", 0.3129, 0.3389, 0.915], ["N", 0.94, 0.6964, 0.7499], ["O", 0.7816, 0.801, 0.906], ["O", 0.5476, 0.5974, 0.854], ["O", 0.9641, 0.9663, 0.7462], ["O", 0.4026, 0.0467, 0.7009], ["Ti", 0.6711, 0.6667, 0.9392], ["O", 0.3166, 0.655, 0.9602], ["Ti", 0.6462, 0.9415, 0.6705], ["Ta", 0.8341, 0.5024, 0.9305], ["Ta", 0.5887, 0.7849, 0.7665], ["N", 0.0035, 0.5089, 0.9596], ["O", 0.0746, 0.409, 0.8655], ["O", 0.8382, 0.507, 0.695], ["Ti", 0.6741, 0.1378, 0.741], ["O", 0.984, 0.0872, 0.8593], ["N", 0.2533, 0.7138, 0.8457], ["O", 0.7006, 0.5252, 0.9127], ["Ti", 0.3341, 0.4873, 0.934], ["O", 0.0184, 0.2152, 0.9118], ["O", 0.6624, 0.5652, 0.8017], ["Ta", 0.6127, 0.7404, 0.8801], ["N", 0.6521, 0.8128, 0.6475], ["N", 0.1588, 0.8379, 0.6489], ["O", 0.2636, 0.7742, 0.7448], ["O", 0.8109, 0.6317, 0.9601], ["Ti", 0.6583, 0.7061, 0.8214], ["O", 0.2586, 0.7562, 0.903], ["Ta", 0.9963, 0.339, 0.9411], ["Ti", 0.5048, 0.1777, 0.9421], ["N", 0.127, 0.3372, 0.6473], ["O", 0.5305, 0.8378, 0.866], ["O", 0.4379, 0.9225, 0.7956], ["O", 0.6985, 0.3281, 0.6469], ["O", 0.2927, 0.6287, 0.6453], ["O", 0.7116, 0.7166, 0.748], ["O", 0.6347, 0.601, 0.6983], ["Ti", 0.155, 0.5002, 0.6664], ["O", 0.5052, 0.0389, 0.8443], ["O", 0.0411, 0.0429, 0.9619], ["O", 0.6758, 0.3448, 0.8593], ["O", 0.4929, 0.9803, 0.6464], ["O", 0.6161, 0.9507, 0.7503], ["O", 0.0524, 0.4911, 0.7435], ["Ti", 0.6722, 0.6544, 0.661], ["O", 0.4767, 0.8339, 0.6946], ["O", 0.0921, 0.6641, 0.7973], ["O", 0.1565, 0.6743, 0.6921], ["O", 0.999, 0.5257, 0.6479], ["Ta", 0.1797, 0.6828, 0.939], ["O", 0.7741, 0.8278, 0.8522], ["Ti", 0.0819, 0.6539, 0.7592], ["O", 0.1753, 0.5072, 0.916], ["Ta", 0.1321, 0.6029, 0.8752], ["O", 0.5628, 0.1819, 0.7633], ["O", 0.6879, 0.1948, 0.7032], ["O", 0.3495, 0.1362, 0.6458], ["Ta", 0.3193, 0.7023, 0.7139], ["O", 0.8619, 0.1986, 0.9633], ["Ta", 0.3053, 0.1129, 0.7219], ["Ti", 0.014, 0.6971, 0.6688], ["O", 0.0292, 0.8331, 0.8631], ["O", 0.6646, 0.3327, 0.958], ["O", 0.0043, 0.6284, 0.9105], ["Ta", 0.161, 0.1633, 0.9338], ["O", 0.0931, 0.0274, 0.9053], ["O", 0.5322, 0.5118, 0.6441], ["O", 0.8214, 0.2424, 0.8434], ["O", 0.4298, 0.645, 0.7431], ["Ta", 0.3828, 0.0559, 0.7947], ["Ti", 0.4331, 0.8286, 0.8311], ["Ti", 0.8882, 0.8155, 0.7704], ["O", 0.4967, 0.5201, 0.9598], ["Ta", 0.7817, 0.6036, 0.722], ["O", 0.8577, 0.2189, 0.7492], ["Ti", 0.3497, 0.4336, 0.7369], ["Ti", 0.078, 0.7763, 0.8262], ["N", 0.1699, 0.3408, 0.9588], ["O", 0.1462, 0.0141, 0.7018], ["O", 0.5011, 0.0406, 0.9611], ["O", 0.5075, 0.6407, 0.9142], ["O", 0.7813, 0.9558, 0.6957], ["O", 0.448, 0.4146, 0.7663]]}, "definitions": "The barrier for holes is the channel's valence edge less the insulator's, and that for electrons is the insulator's conduction edge less the channel's. By our own rule, the glass's valence edge passes over one filled level for every 20 anions, which in oxides usually puts it 0.2 to 0.7 eV under the highest, and with nitrogen can put it further. Its conduction edge passes over up to as many empty levels that are spread over fewer than ten atoms.", "run_times": ["r²SCAN and HSE06 on the channel's crystal (4 atoms): 11 s on 16 vCPUs (Intel Xeon).", "melt, quench and vibrations of the glass with PET-MAD, 6 runs (102 atoms): 1,533 to 1,703 s each on 4 vCPUs (AMD EPYC).", "r²SCAN relaxation of the glass in the DFT code, 6 runs (102 atoms): 271 to 496 s each on 16 vCPUs (AMD EPYC, Intel Xeon).", "levels of the glass in the DFT code, once with HSE06 and twice with dielectric-dependent PBE0, 6 runs (102 atoms): 257 to 975 s each on 16 vCPUs (AMD EPYC, Intel Xeon).", "melt and quench of the insulator on the channel with PET-MAD, 10 runs (285 atoms): 601 to 1,487 s each on 16 vCPUs (AMD EPYC, Intel Xeon).", "r²SCAN relaxation of the stack in the DFT code, 10 runs (375 atoms): 484 to 1,054 s each on 16 vCPUs (AMD EPYC, Intel Xeon)."]}